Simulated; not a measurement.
{"fragment": "CH2OH", "formula": "CH3O", "covered_by": "dmpd*, 2 in the cell, or 1.3 a nm²", "abbreviations": {"dmpd": "2,4-dimethylpentadienyl, C7H11"}, "face": "Ru(0001)", "about": "Part of a network of reactions for the thermal atomic layer deposition of Ru on itself. The slab was cut from the crystal at rev-vdW-DF2's lattice (a = 2.711, c = 4.276 Å), and is 6.4 Å thick, with its lowest 50% of atoms held. In rev-vdW-DF2's tests of this slab with Cl, CO and an adatom, a finer k-mesh than the energies' moved an energy of adsorption by up to 0.01 eV (0.5%), a wider cell (where the site was the same) by 0.01 eV (0.6%), and more held layers by 0.07 eV (3.3%), where the percentages are of those energies' mean size.", "method": "Plane-wave PAW DFT in our DFT code. rev-vdW-DF2 made the structures and vibrations, from starts that learned potentials proposed, and r²SCAN+rVV10, optB88-vdW and RPBE are single points on those structures. optB88-vdW is close kin to rev-vdW-DF2, so their agreement shows little. RPBE has no dispersion, so it binds large fragments too weakly, to the slab and to each other. A star marks what is adsorbed. Energies are electronic, with no zero-point energy unless they say so. PET-MAD ran with D3 dispersion. The slab is Ru100, with its lowest 50 atoms held, in a cell of 1.59 nm² by 25 Å, with a dipole correction. Its k-mesh is 2×2 shifted for structures and 3×3 shifted for energies, which are extrapolated from a Gaussian smearing of 0.2 eV. Each energy had a search for lower electronic states. rev-vdW-DF2's also tested for a magnet, and the other methods have spin only where it found one. In a bond or a structure the slab's atoms are marked (s) and the layer's (l), and z is from the slab's highest atom under the layer alone. Atoms count as bonded within 1.22 times the sum of their covalent radii plus 0.1 Å, and hollows of different stacking aren't told apart. Wavenumbers are with the slab held still, so by the reduced mass the stretch of a bond to one of its atoms is too low, by up to about half where that atom is much the lighter. The layer is held still too, so the stretch of a heavy atom's bond to one of its light atoms can be several times too low. The layer's copies are spectators, and whatever the equation names is added to them. Every structure has that same count, which stay whole on the slab but are arranged anew, and its energy is taken against the layer alone, as its own search arranged it, which needn't be the lowest way. What is added can squeeze the spectators into the rest of a small cell, which can cost more than on a wide face at this coverage. Only a metal atom that is added, bare or in a complex, may bond to spectators, and not if one of its ligands is their like. Any other bond to one counts as another species, and so as another step. Whether such a layer would form, or last at a process's temperature, isn't tested here.", "the_layer_alone_in_rev-vdW-DF2": {"copies_by_their_bonds": {"C to 1 Ru (×3); C to 3 Ru (×2); H to 1 Ru": 2}}, "known_errors": ["Against 9 binding energies of H, O and small molecules on Ru, Rh and Ir, derived from measurements, the mean absolute error was 0.33 eV (29% of the mean size) in rev-vdW-DF2, 0.49 (43%) in r²SCAN+rVV10, 0.33 (29%) in optB88-vdW and 0.29 (25%) in RPBE. In rev-vdW-DF2, all of them were too strong. RPBE's error is mostly that of NH₃ and two alkanes, which it binds too weakly or not at all. In rev-vdW-DF2, 7 differences between them of over 0.2 eV (0.61 on average) were 25% off, and 100% had the right sign. So rev-vdW-DF2 missed our pass mark (0.2 eV and 25%, with differences under 50% off and 85% right in sign). Trends between faces are barely tested. No measured case had a halogen, a precursor or a large ligand, or was on Mo or a compound.", "That check is of clean faces. Among spectators only two values were checked, water's binding among O on Ru and CO's barrier to burning among O on Rh (with 0.44 of a layer, against the measured 0.5), and the mean absolute error was 0.18 eV (20% of the mean size) in rev-vdW-DF2, 0.33 (37%) in r²SCAN+rVV10, 0.18 (21%) in optB88-vdW and 0.27 (30%) in RPBE. These are too few for a pass.", "A lower arrangement may exist. A fragment that is no step's reactant has seldom had such a start.", "Of 161 random states and tops on covered faces, a search twice as long from another seed found one lower by over 0.1 eV for 29 (18%), by 1.12 eV at most, and only a higher one for 25. It found one for 1 of the 2 that had none.", "In 14 random cases with no spin in the narrower cells, VASP's r²SCAN+rVV10 gave the saddles' heights over their two ends within 0.008 eV of this program's on average (1.0% of their mean size), and 0.04 eV at worst."], "search": "The learned potential PET-MAD relaxed 73 starts, and then 32 changes to the lowest. Some were set aside, as it bonded to a spectator (6 starts); a spectator broke up (5 starts). Another learned potential relaxed the lowest again. DFT relaxed 4 of the proposed structures.", "reaction": "CH4(g) + H2O(g) → CH2OH* + 1.5 H2(g)", "its_energy_eV": {"covered": {"rev-vdW-DF2": 0.89, "r²SCAN+rVV10": 0.95, "optB88-vdW": 0.81, "RPBE": 1.81, "range": "1.00 eV, 90% of their mean size (0.14 eV without RPBE)", "signs": "agree"}, "clean": {"rev-vdW-DF2": 0.78, "r²SCAN+rVV10": 0.74, "optB88-vdW": 0.83, "RPBE": 1.71}}, "rise_from_the_clean_face_eV": {"rev-vdW-DF2": 0.11, "r²SCAN+rVV10": 0.21, "optB88-vdW": -0.01, "RPBE": 0.1, "range": "0.22 eV, 205% of their mean size (0.22 eV without RPBE)", "signs": "too near zero to tell"}, "in_rev-vdW-DF2": {"bonded": "C to 1 Ru; O to 1 Ru", "bonded_on_the_clean_face": "C to 2 Ru; H to 1 Ru; O to 1 Ru", "bonds_to_the_slab_Å": {"C1–Ru(s)": [2.13], "O4–Ru(s)": [2.26]}, "own_bonds_Å": {"C1–H2": 1.1, "C1–H3": 1.1, "C1–O4": 1.49, "O4–H5": 0.98}, "bader_charge_e": -0.29, "bader_charges_e": {"C1": 0.18, "H2": -0.0, "H3": 0.01, "O4": -1.03, "H5": 0.55}, "work_function_eV": {"the_layer_alone": 3.85, "with_it": 3.77}, "wavenumbers_cm-1": "108 126 156 296 472 517 584 784 1048 1125 1262 1388 2923 2986 3483", "to_the_nearest_spectators_Å": ["H2–H(l) 2.43", "H2–H(l) 2.81"], "structure_Å": "C1 0.00 0.00 1.97; H2 -0.65 -0.72 2.49; H3 0.95 0.08 2.52; O4 -0.71 1.30 2.08; H5 -0.03 2.00 2.23; Ru(s) 0.28 -0.54 -0.06; Ru(s) -1.05 1.75 -0.11; H(l) -2.04 -2.66 3.00; H(l) -0.28 -3.49 2.23"}, "notes": ["Some of the clean face's values are from a cell of another width."], "run_times": ["a search for a fragment's layers with the learned potential PET-MAD (244 atoms): 5,777 s on 16 vCPUs (AMD EPYC).", "anneals by molecular dynamics, and relaxations with a learned potential, and not DFT (136 atoms): 109 s on one shared H100.", "relaxations with a learned potential, and not DFT, 2 runs (136 to 141 atoms): 1 to 2 s each on one shared H100.", "rev-vdW-DF2 relaxation of a slab in our DFT code, 8 runs (136 to 141 atoms): 282 to 1,150 s each on 16 vCPUs (AMD EPYC, Intel Xeon).", "rev-vdW-DF2 single point on a slab in our DFT code, with a search for lower electronic states, 5 runs (136 to 141 atoms): 92 to 1,944 s each on 16 vCPUs (AMD EPYC, Intel Xeon).", "a search for a fragment's poses with the learned potential PET-MAD (105 atoms): 283 s on 16 vCPUs (Intel Xeon).", "a search for a fragment's poses among spectators with the learned potential PET-MAD (141 atoms): 672 s on 16 vCPUs (AMD EPYC).", "r²SCAN+rVV10 single point on a slab in our DFT code, with a search for lower electronic states, 2 runs (136 to 141 atoms): 489 to 689 s each on 16 vCPUs (AMD EPYC, Intel Xeon).", "optB88-vdW single point on a slab in our DFT code, with a search for lower electronic states, 2 runs (136 to 141 atoms): 145 to 166 s each on 16 vCPUs (AMD EPYC).", "RPBE single point on a slab in our DFT code, with a search for lower electronic states, 2 runs (136 to 141 atoms): 117 to 120 s each on 16 vCPUs (AMD EPYC).", "rev-vdW-DF2 force constants of an adsorbate by finite differences in our DFT code (141 atoms): 1,011 s on 16 vCPUs (AMD EPYC)."]}